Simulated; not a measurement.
{"formula": "BaTiO3", "space_group": "R3m", "property": "point defect", "of": {"defect": "interstitial Ni"}, "method": {"name": "HSE06 supercell at one k-point, with the atoms relaxed from where r²SCAN left them after a search in PBEsol, and corrected for its size, with r²SCAN's changes of energy in a larger supercell of 130 atoms", "program": "VASP 6.6.1, with our DFT code for the band gap and the permittivities, and pydefect 0.10.1 for the correction", "known_error": "Twelve levels of V to Ni in five semiconductors, none an oxide or halide, lay 0.2 eV too near the valence band on average and up to 0.75; those tests had no larger supercell and no relaxation in the hybrid. This method failed a later check on impurities of many sorts, though it would have passed without the cases in Ge. It missed 11 of 52 measured levels, and we allowed at most a fifth. With each missed one put at a band edge, it was off by 17% of the gap on average, and a guess of mid-gap by 24%. That leaves out 54 more, which it hadn't settled or hadn't been run for. Of the 33 in hosts other than Ge it missed 2, and was off by 9%, against that guess's 24%."}, "notes": ["Charges from +4 to 0 were calculated, in a supercell of 60 atoms whose images lie 9.8 Å apart. There, at one mean-value k-point, away from Γ, VASP relaxed 30 defect structures with PBEsol, and then, with r²SCAN, the best at each charge that the defect held. A relaxation stops, often at its first step in the second functional, once it is predicted to gain under 4 meV more in the first or 8 meV in the second, and that gain is counted. One that runs out of steps may have up to 50 meV left. The size correction (after Kumagai and Oba) uses a static permittivity of 24 to 46 by axis.", "Only its likeliest places were calculated, so a lower one may have been missed. Only the nearest neighbours are listed, so longer bonds may be left out.", "In such a compound of Ti, HSE06's gap may be too wide as well as too narrow, and the levels' depths err with it.", "The remaining notes are on the crystal's structure and ground state.", "The gap in r²SCAN is typically 20 to 30% too narrow, by our tests."], "caution": "Some of these results are doubtful; see the notes after them.", "structure": {"cell": {"a": 5.68, "c": 6.994}, "sites": [["Ba", "3a", 0, 0, 0], ["Ti", "3a", 0, 0, 0.4865], ["O", "9b", 0.1635, 0.8365, 0.3496]], "relaxed_in": "r²SCAN", "starting_structure": "a measured one from the Crystallography Open Database"}, "values": {"host_band_gap_eV": 4.2, "stable_charges": [3, 2, 1, 0], "further_charges_may_be_stable": true, "transition_levels": [{"charges": "+3/+2", "above_valence_band_eV": 0.74, "below_conduction_band_eV": 3.46}, {"charges": "+2/+1", "above_valence_band_eV": 2.8, "below_conduction_band_eV": 1.4}, {"charges": "+1/0", "above_valence_band_eV": null, "below_conduction_band_eV": null}], "capture_of_a_carrier": {"charge_before": 1, "captures": "hole", "zero_phonon_line_eV": 2.8, "relaxation_energy_eV": 1.54, "mean_phonon_energy_meV": 62, "huang_rhys_factor": 24.7, "classical_barrier_to_nonradiative_capture_eV": 0.26, "emission_peak_if_radiative_eV": 1.26, "emission_width_at_300_K_eV": 0.8}}, "ground_state": {"method": "r²SCAN", "program": "our DFT code", "energy_above_hull_meV_per_atom": 0, "magnetic_order": "none"}, "notes_on_the_results": {"notes": ["VASP then relaxed the perfect cell and six of the defect's structures in HSE06, on the same lattice. The perfect cell's atoms moved by up to 0.03 Å, which gained 0.14 eV, and the defect's structures were given the same moves beforehand. The valence-band top is the perfect cell's highest level, moved by r²SCAN's step from its k-point to the true top. The gap of 4.20 eV is HSE06's by our DFT code on r²SCAN's structure, plus the 0.24 eV by which relaxing widened it at the cell's k-point.", "With r²SCAN, VASP also relaxed the states that are stable or nearly so in a larger supercell, of 130 atoms whose images lie 12.7 Å apart, and corrected them likewise. That changed their energies by +0.23 eV at +4, +0.12 eV at +3, 0.00 eV at +2, −0.09 eV at +1 and −0.13 eV at 0. HSE06 wasn't run in that cell, and its energies at those charges are given the same changes. A still larger cell might move a level by up to as much again, either way.", "As the Fermi level rises through the gap, the defect's charge goes from +3 to +2, then +1, then 0. (+3/+2) lies 0.74 eV above the valence-band top and 3.46 eV below the conduction-band bottom. (+2/+1) lies 2.80 eV above the valence-band top and 1.40 eV below the conduction-band bottom. (+1/0) isn't settled: at a charge of 0, a further electron may well be held like the one before it, but this method can't show by how much. It isn't known whether the defect can turn negative.", "Counting from the valence-band top, the study from r²SCAN's energies, in HSE06's gap of 3.96 eV on r²SCAN's structure, has (+4/+3) at 0.56 eV; (+3/+2) at 1.01 eV; (+2/+1) at 2.82 eV; (+1/0) at 3.82 eV.", "At a charge of +2, it has 4 O at 1.87 Å. At a charge of +1, with one unpaired electron and 80% of the atoms' spin on one Ni, it has 4 O at 1.99 to 2.04 Å. At a charge of +3, with one unpaired electron and 63% of the atoms' spin on one Ni, it has 4 O at 1.77 to 1.86 Å.", "At a charge of 0 it can rearrange, but the best such structure that was found misses being stable by 0.18 eV where it comes nearest: it has 2 O at 1.80 Å and 1 Ti at 2.18 Å.", "The defect's own relaxation in HSE06 gained 0.10 eV at +4, 0.07 eV at +3, 0.04 eV at +2, 0.03 eV at +1 and 0.24 eV at 0.", "At a charge of +1 the defect can capture a hole from the valence-band top, which frees 2.80 eV. The atoms then move, by 1.9 amu^½ Å in mass-weighted distance, and give 1.54 eV to phonons, so the emission peaks at 1.26 eV. Of that relaxation, 0.48 eV is the correction for the cell's size, mostly for the ions' polarisation beyond it. The motion and its forces are only those within the cell. By the forces that set off that motion, the phonons' mean energy is 62 meV, and so the Huang–Rhys factor is 25. That makes the band 0.73 eV wide at half its height in the cold, and 0.80 eV at 300 K. The two states' parabolas cross 0.26 eV up, which is the classical barrier to capture without light. Any error in HSE06's gap passes into these energies. Stiff modes rule the phonons' mean energy, so the Huang–Rhys factor is a lower bound. This isn't the light of a transition within Ni's own d or f shells, which wasn't calculated. In our one test, HSE06 put the emission of C in GaN 0.6 eV too low.", "Where Ni has a partly filled d or f shell, its levels are less sure, since its starting structures and spins come from semilocal functionals, and a hybrid too can misplace such a shell. At a charge of 0 a state with two unpaired electrons lay lowest in PBEsol, but had some of its charge in a band. So the one that was kept, with no unpaired electrons, may be an excited state, and that charge more stable than it seems.", "These further numbers aren't settled. Another state at a charge of 0 isn't counted, since a carrier is held only weakly or loosely, and a distortion that wasn't calculated might trap it. If it is counted, then by HSE06's own states, at +4, +3, +2, +1 and 0, (+1/0) lies 0.45 eV below the conduction-band bottom. The energy of so spread an electron depends on the cell. At its one k-point, the perfect crystal's lowest empty level lies 0.00 eV above the conduction-band bottom, and the electron gains up to 0.17 eV by exchange with itself.", "The functionals r²SCAN, HSE06 and DD-RSH-CAM agree that this defect can turn positive (a donor level), but not on its charges: in r²SCAN and DD-RSH-CAM it is stable at a charge of +4, +3, +2, +1 and 0; in HSE06 at +3, +2, +1 and 0. A level counts here however deep it is, and needn't dope the crystal. Further charges may be stable in each. Of the levels that can be compared, (+1/0) differs most: r²SCAN and DD-RSH-CAM put it 96% and 69% of the way up their gaps, and differ by 27% of the gap. Levels that aren't settled in HSE06 are left out of this comparison, and the functionals may differ more on those. These results aren't independent: each hybrid starts from r²SCAN's structures and spins and tries no other charge, and r²SCAN takes HSE06's band edges.", "Across a series of dopants between the atoms in this crystal, r²SCAN, HSE06 and DD-RSH-CAM mostly agree on the trend of the levels that all three give as values. Among 6 dopants, 28 pairs of those levels have the same charges and lie at least 5% of the gap apart in some functional, and all three put 23 of these pairs in the same order. That leaves out any level that one of them doesn't settle, on which they may agree less. On whether a dopant can turn positive, negative, both or neither anywhere in the gap, they agree for 5 of the 5 whose stable charges all three give."]}, "run_times": {"this_property": ["Our DFT code, r²SCAN single point, 2 runs (5 atoms): 6 s (128 k-points) and 8 s (9×9×9 k-mesh) on 4 vCPUs (AMD EPYC).", "Our DFT code, HSE06 single point with band energies (5 atoms, 128 k-points, bands at 2 k-points): 14 s on 16 vCPUs (AMD EPYC).", "Our DFT code, r²SCAN single point with band energies (5 atoms, 250 k-points, bands at 4 k-points): 6 s on 4 vCPUs (AMD EPYC).", "Our DFT code, r²SCAN DFPT Γ-point phonons, permittivity and Born charges with their ground state (5 atoms, 128 k-points, further k-points of its own for the field's response): 19 s on 4 vCPUs (AMD EPYC).", "pydefect, finite-size charge corrections, 37 runs: 2 to 4 s each on 4 vCPUs, summing to 78 s.", "Its runs, timed or not, include those on the perfect crystal, and the semilocal search for the defect's structures."]}}